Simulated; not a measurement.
{"material": "amorphous Ge₃₈Sb₂₂Te₄₀", "family": "selector and phase-change alloys", "design": {"base": "Te", "second": "Ge", "second_percent": 38, "third": "Sb", "third_percent": 22, "fourth": null, "fourth_percent": 0}, "nominal_atomic_percent": {"Ge": 38.0, "Sb": 22.0, "Te": 40.0}, "method": "One cell of this glass, which learned potentials quenched from the melt and DFT then relaxed. One cell's values scatter about the glass's. The melts were cooled under a load, which was chosen to bring six trial glasses near their measured densities. So fast a quench leaves more disorder than a real glass has, and the composition may really crystallise or unmix. VASP then calculated the cells in r²SCAN+rVV10 at one k-point, without spin. A cell counts as relaxed if no force is over 0.15 eV/Å. A learned potential proposes how the ions follow a strain or a field, and directions in which it slides are pinned. That can leave one cell's modulus a fifth too high. The moduli are Voigt's averages, an upper bound. Neighbours are counted within 0.4 Å of the sum of their covalent radii but not across four-membered rings, and their means are over the atoms. The mean bond length averages each kind of bond's median. The formation energy is from the elements' crystals and molecules, whose runs had their own cutoff and k-meshes, with no correction. The electrons' responses are plain r²SCAN's. The spectrum is of independent electrons on a finer mesh, with the empty bands raised by HSE06's shift. Tauc's line is fitted where α is 100,000 to 400,000 per cm. The index is at 1550 nm, from that spectrum alone. The index leaves out the defects' absorption, below the Tauc gap or under 0.25 eV in r²SCAN. A nearly gapless cell's index can be a fifth from the others'.", "check_against_measurements": {"summary": "Against measurements on chalcogenide films and glasses, this method's mean error, and its root-mean-square error in a change, were: density 3% low and 4% (32 cases, and 1 with no value); Young's modulus 14% low and 20% (32 cases); index 7% high and 11% (18 cases); dielectric constant κ 4% high and 24% (8 cases, and 2 with no value); Tauc gap 22% low and 29% (27 cases). Over amorphous materials of all sorts, they were 1% high and 2% for 50 bond lengths, and 1% high and 13% for 53 coordination numbers. Between like materials the Tauc gap did no better than predicting no change. There were too few cases to judge dielectric constant κ. No formation energy or thermal conductivity was compared.", "properties": {"density": {"bar": "met", "least_change_taken_as_resolved": "10%"}, "Young's modulus": {"bar": "missed, with an error in a change of 20%, against a bar of 13% and 44% for predicting no change", "least_change_taken_as_resolved": "22%"}, "refractive index": {"bar": "missed, with an error in a change of 11%, against a bar of 3.5% and 22% for predicting no change", "least_change_taken_as_resolved": "13%"}, "mean bond length": {"bar": "missed, with an error in a change of 2.7% among films, against a bar of 2% and 22% for predicting no change", "least_change_taken_as_resolved": "4%"}, "mean coordination number": {"bar": "missed, with an error in a change of 13% (15% among films), against a bar of 10% and 69% for predicting no change", "least_change_taken_as_resolved": "17%"}}, "failed": {"Tauc gap, between like materials": "an error in a change of 29%, against a bar of 9% and 24% for predicting no change"}}, "atoms_in_the_cell": {"Ge": 38, "Sb": 22, "Te": 40}, "density_g_per_cm3": 5.61, "youngs_modulus_gpa": 30.473, "mean_coordination": 3.04, "mean_bond_length_angstrom": 2.708, "formation_energy_ev_per_atom": 0.073, "refractive_index": 4.804, "tauc_gap_ev": 0.43, "bulk_modulus_gpa": 23.989, "shear_modulus_gpa": 11.827, "hse06_gap_between_levels_at_gamma_ev": 0.624, "failures": ["It gave no response to a field. Its ε∞ was very uneven or far too large, as a level in the gap can make it, and is left out."], "structure_from_the_learned_potential": {"cubic_cell_side_angstrom": 14.623, "positions_angstrom": {"Ge": [[0.406, 6.94, 6.901], [3.921, 9.231, 0.916], [12.118, 2.863, 2.002], [6.0, 8.232, 14.442], [0.978, 0.145, 9.252], [12.519, 14.085, 6.69], [9.396, 7.068, 8.211], [7.57, 5.281, 2.149], [11.468, 11.078, 14.393], [5.992, 12.998, 2.866], [6.572, 14.594, 9.061], [9.708, 9.364, 13.62], [9.047, 13.354, 8.968], [12.84, 6.631, 14.479], [6.986, 14.125, 13.776], [5.589, 12.82, 7.173], [1.84, 6.281, 12.467], [7.853, 3.626, 3.992], [6.198, 0.792, 2.701], [7.165, 12.217, 0.773], [11.133, 8.89, 8.552], [5.804, 4.583, 11.326], [5.087, 11.282, 11.983], [6.136, 9.054, 12.109], [10.777, 11.423, 8.56], [1.599, 11.869, 2.341], [9.353, 6.997, 1.991], [13.622, 0.891, 2.248], [10.012, 4.511, 4.886], [1.469, 9.452, 1.582], [14.123, 5.432, 12.694], [6.368, 13.345, 11.519], [5.685, 4.125, 5.19], [3.814, 11.986, 3.448], [0.0, 9.316, 9.978], [14.319, 13.02, 8.003], [7.803, 9.796, 0.551], [13.034, 5.2, 1.923]], "Sb": [[9.557, 0.265, 13.574], [0.703, 5.316, 3.272], [4.288, 4.434, 0.835], [8.981, 2.988, 9.21], [8.867, 9.42, 2.946], [13.091, 5.421, 10.208], [0.343, 8.202, 3.667], [1.114, 11.156, 6.641], [3.789, 0.696, 11.698], [13.916, 9.158, 14.539], [14.33, 0.172, 4.759], [6.657, 5.589, 14.216], [2.494, 3.774, 9.041], [8.619, 9.272, 11.128], [8.89, 14.506, 5.77], [8.784, 1.275, 3.118], [14.305, 11.954, 4.203], [12.749, 1.647, 11.613], [14.166, 4.637, 5.919], [5.002, 7.21, 8.013], [10.166, 6.752, 14.075], [1.535, 13.829, 0.49]], "Te": [[4.817, 9.569, 3.435], [5.394, 10.481, 8.446], [2.109, 3.54, 6.233], [3.24, 13.084, 5.832], [7.258, 12.215, 5.084], [7.231, 2.032, 11.228], [13.049, 11.935, 10.035], [11.298, 11.859, 6.029], [7.202, 1.779, 6.944], [4.178, 11.692, 14.423], [2.405, 7.987, 5.558], [8.957, 12.492, 11.561], [11.571, 10.037, 2.249], [2.203, 6.27, 0.479], [1.244, 9.028, 12.449], [1.359, 6.662, 9.309], [1.536, 1.568, 2.082], [3.289, 11.421, 10.034], [11.365, 6.451, 3.627], [5.357, 4.416, 8.586], [13.174, 8.882, 6.8], [9.975, 2.909, 0.514], [3.585, 0.877, 8.82], [4.438, 1.995, 4.159], [10.909, 0.679, 8.723], [4.583, 7.415, 10.884], [11.602, 2.492, 4.599], [5.199, 6.027, 3.155], [13.322, 13.71, 0.396], [8.585, 6.355, 10.574], [7.457, 7.716, 6.58], [10.846, 5.046, 7.317], [12.268, 8.192, 10.865], [5.355, 1.196, 0.245], [9.868, 13.038, 1.091], [14.191, 2.443, 9.225], [3.366, 3.523, 12.275], [1.197, 14.079, 11.76], [10.899, 3.813, 11.41], [14.256, 2.987, 13.584]]}}, "structure_relaxed_by_dft": {"cubic_cell_side_angstrom": 14.613, "positions_angstrom": {"Ge": [[0.273, 6.822, 6.879], [3.887, 9.127, 0.977], [12.126, 2.779, 1.971], [5.993, 8.25, 14.453], [1.041, 0.304, 8.913], [12.244, 14.163, 6.447], [9.386, 6.941, 8.255], [7.55, 5.375, 2.176], [11.483, 11.088, 14.441], [5.976, 13.007, 2.895], [6.596, 0.223, 9.548], [9.706, 9.382, 13.654], [8.751, 13.15, 8.9], [12.87, 6.67, 14.489], [6.968, 14.105, 13.868], [5.609, 12.975, 7.205], [1.867, 6.38, 12.331], [7.935, 3.614, 3.847], [6.222, 0.807, 2.729], [7.17, 12.188, 0.84], [11.032, 8.847, 8.5], [5.75, 4.615, 11.342], [4.927, 11.299, 11.929], [6.095, 9.124, 12.092], [10.75, 11.396, 8.553], [1.61, 11.955, 2.325], [9.401, 6.989, 2.014], [13.769, 0.873, 2.224], [10.061, 4.43, 4.894], [1.459, 9.538, 1.613], [14.154, 5.511, 12.687], [6.218, 13.37, 11.648], [5.97, 3.943, 5.332], [3.809, 11.979, 3.478], [14.504, 9.424, 9.823], [14.156, 13.235, 7.85], [7.797, 9.789, 0.595], [13.027, 5.123, 1.869]], "Sb": [[9.617, 0.197, 13.647], [0.752, 5.244, 3.167], [4.321, 4.499, 0.863], [9.137, 2.961, 9.33], [8.871, 9.377, 3.002], [13.051, 5.471, 10.218], [0.319, 8.131, 3.589], [1.175, 11.351, 6.697], [3.625, 0.613, 11.737], [13.934, 9.21, 14.507], [14.361, 14.554, 4.712], [6.721, 5.632, 14.209], [2.351, 3.652, 9.091], [8.602, 9.335, 11.171], [8.947, 0.007, 5.722], [8.821, 1.231, 3.05], [14.291, 11.77, 4.199], [12.82, 1.657, 11.662], [14.213, 4.457, 5.758], [5.015, 7.143, 7.944], [10.203, 6.766, 14.07], [1.711, 13.926, 0.412]], "Te": [[4.752, 9.521, 3.518], [5.355, 10.512, 8.32], [2.162, 3.441, 6.23], [3.229, 13.215, 5.787], [7.311, 12.269, 5.068], [7.323, 2.175, 11.442], [13.109, 11.924, 9.96], [11.308, 11.669, 5.996], [7.276, 1.873, 6.965], [4.1, 11.591, 14.411], [2.252, 8.028, 5.616], [8.743, 12.286, 11.548], [11.57, 10.048, 2.329], [2.31, 6.385, 0.373], [1.205, 9.098, 12.358], [1.38, 6.442, 9.216], [1.646, 1.721, 1.962], [3.214, 11.356, 9.897], [11.41, 6.39, 3.637], [5.272, 4.365, 8.632], [13.12, 8.839, 6.817], [10.026, 2.81, 0.365], [3.929, 0.856, 8.924], [4.495, 2.021, 4.221], [10.606, 0.489, 9.166], [4.582, 7.479, 10.786], [11.608, 2.354, 4.572], [5.165, 6.065, 3.198], [13.459, 13.858, 0.203], [8.493, 6.227, 10.582], [7.522, 7.631, 6.58], [10.885, 4.946, 7.334], [12.199, 8.268, 10.824], [5.316, 1.212, 0.296], [9.832, 13.011, 1.239], [14.015, 2.557, 9.184], [3.34, 3.46, 12.267], [1.035, 14.059, 11.432], [10.954, 3.84, 11.545], [14.358, 3.053, 13.583]]}}, "run_times": ["melt and quench on a learned NEP in LAMMPS, and an anneal on PET-MAD-S 1.6, 6 runs (100 atoms): 661 to 875 s each on 4 vCPUs (Intel Xeon).", "r²SCAN+rVV10 relaxation in VASP, 6 runs (100 atoms): 600 to 1,211 s each on 16 vCPUs (AMD EPYC, Intel Xeon).", "r²SCAN response to a field in VASP, 3 runs (100 atoms): 1,623 to 5,382 s each on 16 vCPUs (AMD EPYC, Intel Xeon).", "r²SCAN+rVV10 force constants in VASP, 3 runs (100 atoms): 457 to 482 s each on 16 vCPUs (Intel Xeon).", "r²SCAN+rVV10 elastic constants in VASP, 6 runs (100 atoms): 609 to 1,728 s each on 16 vCPUs (AMD EPYC, Intel Xeon).", "HSE06 levels in VASP, 4 runs (100 atoms): 159 to 295 s each on 16 vCPUs (AMD EPYC, Intel Xeon).", "r²SCAN optical spectrum in VASP, 4 runs (100 atoms): 382 to 583 s each on 16 vCPUs (AMD EPYC, Intel Xeon).", "r²SCAN response to a field in VASP, with no result: 100 s on 16 vCPUs (AMD EPYC)."]}